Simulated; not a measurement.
{"formula": "CsLaMo2O8", "space_group": "P-3m1", "property": "orbital make-up of the electronic states", "method": {"name": "r²SCAN, with Löwdin's projections of the states", "program": "our DFT code", "known_error": "In our tests on 61 crystals, our DFT code and VASP agreed within 0.05 eV on a centre and 1 point on a share nine times in ten, but another choice of orbitals often changes a share by 10 to 60% of itself, and typically moves a centre by 0.1 eV, or by 0.3 for an early metal's d and 0.7 for a metal's p."}, "notes": ["Our DFT code projects the states on free atoms' orbitals, made orthogonal by Löwdin's method, and our own script averages over energy, so counts and shares are approximate.", "A shell's centre is the mean energy of the middle 80% of its filled states, over all its element's atoms, and its marks are the means around their 10% and 90% points. Its count includes its share of the bonds, so a formally empty shell has one too.", "What a shell has below the lowest energy that is counted, as in the 2s bands of N, O and F, is left out, so its count can be short.", "Energies are from the valence-band top, and states are counted down to −12 eV, or −17 for Cs 5p. A shell may have gaps between its marks, so its centre is a mean and needn't be a level. Weight in a distant band can pull a mark far out, and the centre too.", "The shares of the highest filled and the lowest empty state are means over any states that are degenerate with them. Those within 0.3 eV can differ, since a flatter band nearby can outweigh that state.", "The rest of the states lies in shells that aren't named, such as most elements' outer s, or in no orbital, as between the atoms. Most metals' empty p shells aren't projected on, so their neighbours' counts and shares take in part of that weight.", "The empty d shell of Cs isn't projected on, so the other atoms' shares take in part of that weight.", "The d shell of La is wide enough to take in part of the neighbours' states, so its weight in the filled states can be too high.", "The f shell of La is empty in the free atom, so its count is mixed in from other states, and its weight in the filled states depends much on the projection.", "These states are calculated without spin–orbit coupling, which would split Cs 5p.", "The remaining notes are on the crystal's structure and ground state.", "In a wide-gap oxide of Ti, V, Nb, Ta, Mo or W, the gap in r²SCAN is typically 0 to 15% below the measured edge of absorption, by our tests."], "values": {"filled_shells": {"Cs 5p": {"electrons_per_atom": 6.0, "centre_eV": -5.38, "lower_mark_eV": -5.4, "upper_mark_eV": -4.6}, "La 5d": {"electrons_per_atom": 1.0, "centre_eV": -2.2, "lower_mark_eV": -3.6, "upper_mark_eV": -0.6}, "La 4f": {"electrons_per_atom": 0.2, "centre_eV": -1.24, "lower_mark_eV": -3.0, "upper_mark_eV": -0.3}, "Mo 4d": {"electrons_per_atom": 3.4, "centre_eV": -3.02, "lower_mark_eV": -3.6, "upper_mark_eV": -2.7}, "O 2p": {"electrons_per_atom": 4.7, "centre_eV": -1.35, "lower_mark_eV": -3.3, "upper_mark_eV": -0.2}}, "shares_within_0.3_eV_of_the_valence_band_top_percent": {"O 2p": 97, "the rest": 2}, "shares_within_0.3_eV_of_the_conduction_band_bottom_percent": {"Mo 4d": 50, "O 2p": 28, "La 5d": 15, "La 4f": 2, "the rest": 5}, "shares_of_the_highest_filled_state_percent": {"O 2p": 99, "the rest": 1}, "shares_of_the_lowest_empty_state_percent": {"Mo 4d": 52, "O 2p": 23, "La 5d": 20, "the rest": 4}}, "structure": {"cell": {"a": 6.15, "c": 8.357}, "sites": [["Cs", "1a", 0, 0, 0], ["La", "1b", 0, 0, 0.5], ["Mo", "2d", "1/3", "2/3", 0.2497], ["O", "2d", "1/3", "2/3", 0.0437], ["O", "6i", 0.1751, 0.8249, 0.3193]], "relaxed_in": "r²SCAN", "starting_structure": "a calculated one from the Open Quantum Materials Database"}, "ground_state": {"method": "r²SCAN", "program": "our DFT code", "energy_above_hull_meV_per_atom": 45, "magnetic_order": "none"}, "notes_on_the_results": {"notes": ["The highest energy at which Cs 5p holds most of the states is −5.32 eV, and the next band begins 1.65 eV above that.", "The remaining notes are on the crystal's structure and ground state.", "The crystal lies 45 meV per atom above another structure of this formula, one from our own calculations in space group P4/nnc."]}, "run_times": {"this_property": ["Our DFT code, r²SCAN single point with density of states (12 atoms, 75 k-points, 847-point k-mesh for the density of states): 21 s on 16 vCPUs (Intel Xeon)."]}}